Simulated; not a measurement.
{"film": "amorphous In–Ga–Zn oxide (In:Ga:Zn = 4:1:1)", "defect": "one added H", "series": "Added H atoms in amorphous In–Ga–Zn oxide (In:Ga:Zn = 4:1:1), from site to site", "method": "Plane-wave PAW DFT in our DFT code, at the one k-point (¼, ¼, ¼) and at the film's own fixed lattice. r²SCAN found the structures, with the middle of a smooth cutoff at 330 eV in the searches and then at 540 eV. HSE06, DD-PBE0 and HISS are single points at those structures, at 510 eV. DD-PBE0 has 1/ε∞ = 0.257 of exact exchange, by the film's calculated ε∞, and HISS is a double range-separated hybrid. An even number of electrons was relaxed without spin, and then tested for a lower magnetic state in r²SCAN, but in the hybrids only at saddles with a narrow gap. \"HSE06, relaxed\" is no single point, but has each structure converged again in HSE06. At each charge DFT relaxed starting structures about the site, and for a full shell that stayed there a learned potential proposed more. The lowest form at the site was taken, which needn't be the lowest in the cell. Where hops were searched, it then settled, step by step, into any lower minimum that it reaches with its electrons kept, either over less than 0.2 eV or, if that minimum is no hop away, by a way no higher than its lowest hop. Values are for the settled form unless they say otherwise. H was searched throughout one sphere, of radius 3.5 Å about an O, so its forms lie at different places. At +1 it's a hydroxyl. At −1 it was searched as H⁻ on metal, and separately as a hydroxyl beside two electrons that metals trap within 4.2 Å of the H, and a level takes the lower of those in each method unless it says otherwise. That second search mostly began by drawing two metals together as the O between them made way. It had no learned potential, hops or settling, so how fast its form arises is unknown, and charge 0 wasn't started from it. A hop moves an O or H by over 1.5 Å to another site, or changes what an H is bonded to. It keeps any trapped electrons at every minimum and saddle on its way, and in r²SCAN has a barrier back of at least 0.15 eV. Its barrier is r²SCAN's highest saddle over the start, with no zero-point energy or correction for images. Where it has several, those within 0.1 eV of that one were tested too, and some lower ones, as where its prefactor is large. Its rate adds the waiting time over any of them that lengthens the wait by a quarter or more in some method. An untested one may still be the slowest. A rate is along that one way, and counts no time in any minimum but the start. A hop's end may fall further. A single hop may be undone, so these aren't the activation energies of diffusion. Climbing-image nudged elastic bands (NEBs) ran towards the likeliest neighbouring minima. A saddle was sought at each hump, and any that converged was relaxed down both sides, until saddles, or NEBs with no hump, joined the two ends, or a few rounds had run. The lowest hops found are given, with each sort of end in turn. Rates are from harmonic transition-state theory with quantum modes and no thermal expansion, times Skodje and Truhlar's tunnelling factor for a parabolic barrier. A prefactor is one saddle's rate divided by exp(−barrier/kT), so it includes the zero-point energy, which the barrier leaves out. Every method's rate has r²SCAN's prefactor, in which any other mode within 15 cm⁻¹ of zero counts as 15. The modes are the whole cell's, at the lower cutoff. Structures and charges are r²SCAN's. In, Ga and Zn count as bonded to O within 2.65, 2.35 and 2.5 Å, and to H within 2.45, 2.2 and 2.25. A bond to O is broken or made if it passes that by 0.15 Å on both sides. Coordinates are in Å from the O, the vacant site, the H or the middle of two H.", "film's_making": "The film is modelled by 7 cubic, periodic and stoichiometric cells of 174 atoms, with no surface and no hydrogen of their own. A learned potential cooled each from a melt, at 10 K/ps from 1,900 to 700 K, at no pressure. 1 more of this film's cells was dropped for beginning to crystallise. r²SCAN relaxed the cells to zero pressure, though a cube keeps a shear stress of about 1 GPa, and aged them: it put a vacancy (neutral, and +2) or a proton at each O, or a hydride beside each metal atom, relaxed, undid that and relaxed again, and kept any form that was over 0.04 eV lower with no O–O or metal–metal bond. A wider search can still find lower ones. A sputtered or ALD film isn't made so, and its structure may differ.", "known_errors": "At 34 sites r²SCAN's search was repeated with twice the effort and another seed. Of their 50 lowest barriers, 37 stayed within 0.05 eV. The rest moved by a median of 24%, and three several-fold, mostly as the defect began in another form. At the full cutoff and with opposite finite differences, 12 hops' r²SCAN prefactors moved by 0.08 of a decade (root mean square; 20%), but the harmonic approximation itself wasn't tested. Converged again in cells eight times as large, in r²SCAN at the lower cutoff, 61 barriers moved by 0.10 eV (root mean square; 12% of their mean), and most where the defect rearranges the film widely. Nine more had saddles whose filled level lay over r²SCAN's conduction edge or within 0.3 eV of it, and at least four of those ionised. Even with their electrons kept at the defect, the nine fell by 25% on average (17% in HSE06 at those structures), and two by over 75%. At the same structures, 31 r²SCAN barriers differed in VASP by 0.05 eV (root mean square; 6%). Against the RPA at the same structures, 36 barriers of defects with H were on average 12% lower in r²SCAN, and 7 to 8% in HSE06 and DD-PBE0, while HISS's scattered by 12%. For 24 of bare vacancies, the root mean square difference was 5% in HSE06 and DD-PBE0, 10% in r²SCAN and 14% in HISS. ", "lab_check": "We found no measurement of single hops in a film, or of H⁻'s, so only H⁺'s long-range diffusion was tested. For H⁺ in crystalline In₂O₃, HSE06's diffusivity at 450 °C was 6 times the measured one, within our bar of 30 times, but its activation energy was 44% (0.21 eV) too high, which misses our bar of 25%. In amorphous InGaZnO₄, HSE06's diffusivity (a geometric mean of eight cells) was off from four measured ones by a factor of 12 (from the logarithms' root mean square), within the bar of 30, being about 12 times too low at 100 °C and 19 times too high at 400. Its activation energy was 54% (0.44 eV) over the slope through those four, which misses the bar of 25%, and the other methods' were 46 to 68% over. The search was widened after the first comparison, in which HSE06 had a factor of 14 and 61%. The four are from one study, by way of a later paper's figure, of films rich in H whose ratio we took to be 1:1:1, and don't lie on one line: deuterium's slope up to 200 °C is 0.89 eV, and H's from 300 °C is 1.29. In crystalline ZnO, where we set no bar as measured slopes disagree, HSE06's diffusivity at 300 °C was about 85 times two measured ones, which traps may lower. Models of films' anneals and transistors' drift that were built on like calculations have missed their tests against measurements.", "cell": {"atoms": "In48 Ga12 Zn12 O102", "side_Å": 13.16, "film's_density_g/cm³": 6.37}, "site": "cell 1, site 134, an O that was chosen at random, apart from its cell's others", "charges": [{"charge": "+1", "start": {"hydrogen_is": "a hydroxyl", "hydrogen": [{"nearest_O_Å": 0.984, "next_O_Å": 1.95, "between_those_O_Å": 2.91, "nearest_O's_metals": "In at 2.12 Å (6 O), In at 2.20 Å (6 O), In at 2.38 Å (6 O)", "Bader_charge_e": 0.62}]}, "search": "16 relaxations at neighbouring places, 40 NEBs and 51 saddles, after pooling with another search in this cell", "hops": [{"hop": "the proton moves to another O", "saddles_on_the_way": 1, "H_moves_Å": [1.23], "film's_change": {"furthest_move": "O by 0.27 Å"}, "saddle": {"its_unstable_mode_moves_most": "H", "hydrogen": [{"nearest_O_Å": 1.223, "next_O_Å": 1.29, "between_those_O_Å": 2.51, "nearest_O's_metals": "In at 2.16 Å (5 O), In at 2.28 Å (6 O), In at 2.41 Å (5 O)", "Bader_charge_e": 0.62}], "atoms_within_3.5_Å_of_the_moving_H_xyz": "H 0.00 0.00 0.00; O -0.71 -0.85 -0.51; O 0.60 0.89 0.72; O 1.77 -1.55 0.74; In -2.45 -0.37 0.68; O -0.22 2.09 -1.59; In 0.35 -2.83 -0.16; In 2.03 0.22 2.11; In 1.48 2.54 -0.41; O -1.72 0.50 2.51; In -0.57 2.31 2.20; In 3.16 -0.78 -0.65; In -1.53 -1.79 -2.57", "imaginary_wavenumber_cm⁻¹": 1168}, "end": {"hydrogen_is": "a hydroxyl", "hydrogen": [{"nearest_O_Å": 0.985, "next_O_Å": 2.09, "between_those_O_Å": 2.95, "nearest_O's_metals": "In at 2.23 Å (5 O), In at 2.29 Å (5 O), In at 2.41 Å (6 O)", "Bader_charge_e": 0.62}]}, "end_over_the_start_eV": {"r²SCAN": 0.14, "HSE06": 0.14, "DD-PBE0": 0.15, "HISS": 0.2}, "barrier_eV": {"r²SCAN": 0.41, "HSE06": 0.43, "DD-PBE0": 0.44, "HISS": 0.51}, "barrier's_range_across_methods": {"eV": 0.1, "percent_of_their_mean": 22}, "zero-point_change_eV": -0.14, "rates": {"100 °C": {"prefactor_THz": 1400.0, "log10_of_the_rate_per_second": {"r²SCAN": 9.6, "HSE06": 9.3, "DD-PBE0": 9.2, "HISS": 8.2}, "range_in_decades": 1.3, "H's_rate_over_D's": 5.5}, "250 °C": {"prefactor_THz": 330.0, "log10_of_the_rate_per_second": {"r²SCAN": 10.5, "HSE06": 10.3, "DD-PBE0": 10.2, "HISS": 9.6}, "range_in_decades": 0.9, "H's_rate_over_D's": 3.3}, "400 °C": {"prefactor_THz": 160.0, "log10_of_the_rate_per_second": {"r²SCAN": 11.1, "HSE06": 11.0, "DD-PBE0": 10.9, "HISS": 10.4}, "range_in_decades": 0.7, "H's_rate_over_D's": 2.5}}, "notes": ["At the saddle, relaxing in HSE06 led to another structure, with a move of 0.7 Å, so that has no value.", "At the end, relaxing in HSE06 led to another structure, with a move of 0.8 Å, so that has no value."]}, {"hop": "the proton moves to another O", "saddles_on_the_way": 1, "H_moves_Å": [1.59], "film's_change": {"furthest_move": "O by 0.64 Å", "move_over_0.5_Å": "1 O and 2 In", "bonds_broken": "1 In–O", "bonds_made": "1 In–O"}, "saddle": {"its_unstable_mode_moves_most": "H", "hydrogen": [{"nearest_O_Å": 1.195, "next_O_Å": 1.27, "between_those_O_Å": 2.38, "nearest_O's_metals": "In at 2.17 Å (6 O), In at 2.22 Å (6 O), In at 2.28 Å (6 O)", "Bader_charge_e": 0.61}], "atoms_within_3.5_Å_of_the_moving_H_xyz": "H 0.00 0.00 0.00; O 0.47 -0.07 1.10; O -0.36 0.71 -0.99; In 1.50 1.57 0.02; O -0.83 -2.23 -0.55; In -2.07 -1.49 0.90; In -2.26 1.70 -0.53; In -0.63 1.27 2.57; O 2.96 0.27 -1.00; In -0.66 0.33 -3.10; In 1.99 -0.87 2.42; O 0.84 2.56 1.84; O 1.65 -2.62 1.06; O -3.36 -0.09 0.00; O -2.03 2.31 1.46; O -1.86 -0.59 2.79", "imaginary_wavenumber_cm⁻¹": 1123}, "end": {"hydrogen_is": "a hydroxyl", "hydrogen": [{"nearest_O_Å": 0.981, "next_O_Å": 1.94, "between_those_O_Å": 2.88, "nearest_O's_metals": "In at 2.13 Å (5 O), In at 2.25 Å (6 O)", "Bader_charge_e": 0.6}]}, "end_over_the_start_eV": {"r²SCAN": -0.02, "HSE06": 0.09, "DD-PBE0": 0.1, "HISS": 0.27}, "barrier_eV": {"r²SCAN": 0.59, "HSE06": 0.71, "DD-PBE0": 0.72, "HISS": 0.93}, "barrier's_range_across_methods": {"eV": 0.34, "percent_of_their_mean": 46}, "zero-point_change_eV": -0.17, "rates": {"100 °C": {"prefactor_THz": 6500.0, "log10_of_the_rate_per_second": {"r²SCAN": 7.8, "HSE06": 6.3, "DD-PBE0": 6.1, "HISS": 3.2}, "range_in_decades": 4.6, "H's_rate_over_D's": 6.0}, "250 °C": {"prefactor_THz": 1200.0, "log10_of_the_rate_per_second": {"r²SCAN": 9.4, "HSE06": 8.3, "DD-PBE0": 8.1, "HISS": 6.1}, "range_in_decades": 3.3, "H's_rate_over_D's": 3.3}, "400 °C": {"prefactor_THz": 540.0, "log10_of_the_rate_per_second": {"r²SCAN": 10.3, "HSE06": 9.4, "DD-PBE0": 9.3, "HISS": 7.8}, "range_in_decades": 2.5, "H's_rate_over_D's": 2.5}}, "notes": ["At the end, relaxing in HSE06 led to another structure, with a move of 0.7 Å, so that has no value."]}, {"hop": "the proton moves to another O", "saddles_on_the_way": 2, "H_moves_Å": [1.0], "film's_change": {"furthest_move": "O by 1.13 Å", "move_over_0.5_Å": "2 O", "bonds_broken": "2 In–O", "bonds_made": "2 Ga–O"}, "saddle": {"its_unstable_mode_moves_most": "H", "hydrogen": [{"nearest_O_Å": 1.205, "next_O_Å": 1.28, "between_those_O_Å": 2.43, "nearest_O's_metals": "In at 2.12 Å (6 O), In at 2.14 Å (5 O), In at 2.35 Å (6 O)", "Bader_charge_e": 0.61}], "atoms_within_3.5_Å_of_the_moving_H_xyz": "H 0.00 0.00 0.00; O -0.10 1.16 0.33; O 0.59 -1.14 -0.03; In 1.38 0.51 1.71; O -1.79 -1.02 -1.50; In 2.30 -0.66 -1.18; In 0.58 2.45 -1.23; In -0.64 -2.76 -0.90; In -3.04 -0.32 -0.04; O -1.21 1.98 -2.18; O 3.15 0.31 0.50; O -2.68 0.57 1.84; O 2.23 1.40 -1.99; O -0.27 1.19 3.09; In -1.49 2.44 1.73; O -1.21 -1.63 2.83", "imaginary_wavenumber_cm⁻¹": 1145}, "end": {"hydrogen_is": "a hydroxyl", "hydrogen": [{"nearest_O_Å": 0.981, "next_O_Å": 1.98, "between_those_O_Å": 2.73, "nearest_O's_metals": "In at 2.16 Å (5 O), In at 2.26 Å (6 O), In at 2.58 Å (6 O)", "Bader_charge_e": 0.61}]}, "end_over_the_start_eV": {"r²SCAN": 0.47, "HSE06": 0.5, "DD-PBE0": 0.51, "HISS": 0.64}, "barrier_eV": {"r²SCAN": 0.86, "HSE06": 0.94, "DD-PBE0": 0.96, "HISS": 1.17}, "barrier's_range_across_methods": {"eV": 0.31, "percent_of_their_mean": 32}, "zero-point_change_eV": -0.16, "rates": {"100 °C": {"prefactor_THz": 2600.0, "log10_of_the_rate_per_second": {"r²SCAN": 3.8, "HSE06": 2.7, "DD-PBE0": 2.4, "HISS": -0.4}, "range_in_decades": 4.2, "H's_rate_over_D's": 5.8}, "250 °C": {"prefactor_THz": 490.0, "log10_of_the_rate_per_second": {"r²SCAN": 6.4, "HSE06": 5.6, "DD-PBE0": 5.4, "HISS": 3.4}, "range_in_decades": 3.0, "H's_rate_over_D's": 3.3}, "400 °C": {"prefactor_THz": 220.0, "log10_of_the_rate_per_second": {"r²SCAN": 7.9, "HSE06": 7.3, "DD-PBE0": 7.1, "HISS": 5.6}, "range_in_decades": 2.3, "H's_rate_over_D's": 2.5}}}], "notes": ["At the start, relaxing in HSE06 led to another structure, with a move of 0.8 Å, so that has no value."]}, {"charge": "−1", "start": {"hydrogen_is": "H on metal", "hydrogen": [{"nearest_O_Å": 2.359, "its_metals": "In at 1.82 Å (5 O), In at 2.12 Å (5 O), Zn at 2.24 Å (4 O)", "Bader_charge_e": -0.47}]}, "search": "22 relaxations at neighbouring places, 12 NEBs and 18 saddles", "ionising": "It can give electrons to the conduction band, as it becomes a hydroxyl. In r²SCAN the lowest such way found has its top 0.89 eV over the start. That is only an upper bound, and has no rate, since the band lies well over its true edge at this k-point. That way is lower than any hop that was found at this charge, so in r²SCAN it would probably ionise first.", "hops": [{"hop": "H moves among the metals", "saddles_on_the_way": 1, "H_moves_Å": [2.07], "film's_change": {"furthest_move": "O by 1.67 Å", "move_over_0.5_Å": "4 O, 1 Zn and 1 In", "bonds_broken": "3 In–O", "bonds_made": "3 In–O and 1 Zn–O"}, "saddle": {"its_unstable_mode_moves_most": "H", "hydrogen": [{"nearest_O_Å": 2.205, "its_metals": "Zn at 1.88 Å (4 O), In at 2.02 Å (5 O), In at 2.16 Å (6 O)", "Bader_charge_e": -0.43}], "atoms_within_3.5_Å_of_the_moving_H_xyz": "H 0.00 0.00 0.00; Zn 1.86 0.21 0.20; In -0.33 -1.99 0.15; In 0.25 0.81 -1.99; O 1.47 -1.29 -1.01; O 0.78 1.55 1.52; O -1.37 1.84 -0.46; O -2.12 -1.06 -0.60; Ga -2.45 0.53 0.29; Ga -0.19 2.85 0.60; O -2.05 0.02 2.08; O 1.17 2.55 -0.96; O 0.84 -2.66 1.70; In -0.41 0.72 3.21; O 3.06 -0.16 1.69", "imaginary_wavenumber_cm⁻¹": 302}, "end": {"hydrogen_is": "H on metal", "hydrogen": [{"nearest_O_Å": 2.425, "its_metals": "Zn at 1.74 Å (4 O), In at 1.90 Å (5 O), In at 2.21 Å (5 O)", "Bader_charge_e": -0.44}]}, "end_over_the_start_eV": {"r²SCAN": 0.24, "HSE06": 0.44, "DD-PBE0": 0.45, "HISS": 0.64}, "barrier_eV": {"r²SCAN": 0.92, "HSE06": 1.03, "DD-PBE0": 1.04, "HISS": 1.24}, "barrier's_range_across_methods": {"eV": 0.32, "percent_of_their_mean": 30}, "zero-point_change_eV": -0.09, "rates": {"100 °C": {"prefactor_THz": 730.0, "log10_of_the_rate_per_second": {"r²SCAN": 2.5, "HSE06": 0.9, "DD-PBE0": 0.8, "HISS": -1.8}, "range_in_decades": 4.3, "H's_rate_over_D's": 1.4}, "250 °C": {"prefactor_THz": 520.0, "log10_of_the_rate_per_second": {"r²SCAN": 5.9, "HSE06": 4.8, "DD-PBE0": 4.7, "HISS": 2.8}, "range_in_decades": 3.1, "H's_rate_over_D's": 1.3}, "400 °C": {"prefactor_THz": 440.0, "log10_of_the_rate_per_second": {"r²SCAN": 7.8, "HSE06": 6.9, "DD-PBE0": 6.8, "HISS": 5.4}, "range_in_decades": 2.4, "H's_rate_over_D's": 1.3}}}, {"hop": "H moves among the metals", "saddles_on_the_way": 1, "H_moves_Å": [3.62], "film's_change": {"furthest_move": "O by 0.92 Å", "move_over_0.5_Å": "2 O and 1 Zn", "bonds_broken": "2 In–O", "bonds_made": "1 In–O, 1 Ga–O and 1 Zn–O"}, "saddle": {"its_unstable_mode_moves_most": "H", "hydrogen": [{"nearest_O_Å": 2.049, "its_metals": "Zn at 1.64 Å (4 O), Zn at 1.67 Å (4 O), In at 2.25 Å (6 O)", "Bader_charge_e": -0.41}], "atoms_within_3.5_Å_of_the_moving_H_xyz": "H 0.00 0.00 0.00; Zn 0.46 1.40 -0.73; Zn 0.74 -0.56 1.39; O -0.88 -1.66 0.82; In -2.04 -0.71 -0.65; O -0.74 0.47 -2.08; O 1.77 1.29 0.87; O -0.65 2.77 0.31; O 2.00 -2.17 0.75; O -3.07 0.93 0.59; O -0.09 1.90 2.86; O 2.06 2.01 -1.89; In -1.97 2.03 2.03", "imaginary_wavenumber_cm⁻¹": 490}, "end": {"hydrogen_is": "H on metal", "hydrogen": [{"nearest_O_Å": 2.582, "its_metals": "In at 1.83 Å (4 O), Zn at 2.13 Å (4 O)", "Bader_charge_e": -0.45}]}, "end_over_the_start_eV": {"r²SCAN": -0.37, "HSE06": -0.27, "DD-PBE0": -0.27, "HISS": -0.19}, "barrier_eV": {"r²SCAN": 0.92, "HSE06": 1.04, "DD-PBE0": 1.06, "HISS": 1.21}, "barrier's_range_across_methods": {"eV": 0.29, "percent_of_their_mean": 27}, "zero-point_change_eV": -0.03, "rates": {"100 °C": {"prefactor_THz": 64.0, "log10_of_the_rate_per_second": {"HSE06": -0.3, "DD-PBE0": -0.5, "HISS": -2.5}, "range_in_decades": 2.3, "H's_rate_over_D's": 1.3}, "250 °C": {"prefactor_THz": 64.0, "log10_of_the_rate_per_second": {"HSE06": 3.8, "DD-PBE0": 3.6, "HISS": 2.2}, "range_in_decades": 1.6, "H's_rate_over_D's": 1.3}, "400 °C": {"prefactor_THz": 65.0, "log10_of_the_rate_per_second": {"HSE06": 6.0, "DD-PBE0": 5.9, "HISS": 4.8}, "range_in_decades": 1.2, "H's_rate_over_D's": 1.3}}, "notes": ["At the saddle, in r²SCAN, the highest filled level lies over the conduction edge or within 0.3 eV of it, so in a larger cell the band may take its electrons."]}], "notes": ["At the start, relaxing in HSE06 led to another structure, with a move of 0.7 Å, so that has no value."]}], "note_on_the_runs": "A run of rough relaxations has up to four, with the time of all and the steps of the longest.", "run_times": ["rough r²SCAN relaxations of a search, in our DFT code, 10 runs (175 atoms): 111 to 588 s each on 8 vCPUs (AMD EPYC, Intel Xeon).", "rough r²SCAN bands, with their saddles and descents, in our DFT code, 52 runs (175 atoms): 120 to 2,805 s each on 8 vCPUs (AMD EPYC, Intel Xeon).", "a rough r²SCAN saddle and its descents, in our DFT code, 3 runs (175 atoms): 228 to 297 s each on 4 vCPUs (AMD EPYC).", "r²SCAN saddle search and single point, in our DFT code, 6 runs (175 atoms): 258 to 524 s each on 8 vCPUs (AMD EPYC, AMD EPYC 9755).", "single points in HSE06, DD-PBE0, HISS, with the search for lower states, in our DFT code, 4 runs (175 atoms): 40 to 54 s each on one H100.", "HSE06 saddle search and single point, in our DFT code, 2 runs (175 atoms): 37 to 51 s each on one H100.", "r²SCAN relaxation and single point, in our DFT code, 5 runs (175 atoms): 235 to 328 s each on 8 vCPUs (AMD EPYC, AMD EPYC 9755).", "HSE06 relaxation and single point, in our DFT code, 2 runs (175 atoms): 30 s each on one H100.", "the whole cell's rough r²SCAN force constants, by finite differences, in our DFT code, 5 runs (175 atoms): 195 to 311 s each on one H200.", "the whole cell's rough r²SCAN force constants, by finite differences, in our DFT code, 2 runs (175 atoms): 211 to 271 s each on one H100.", "single points in HSE06, DD-PBE0, HISS, with the search for lower states, in our DFT code, 6 runs (175 atoms): 44 to 124 s each on one H200.", "HSE06 saddle search and single point, in our DFT code, 3 runs (175 atoms): 35 to 55 s each on one H200.", "HSE06 relaxation and single point, in our DFT code, 3 runs (175 atoms): 24 to 31 s each on one H200."]}